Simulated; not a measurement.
{"formula": "ZrNbMn", "space_group": "I4mm", "property": "electric field gradients and quadrupole couplings", "method": {"name": "r²SCAN", "program": "dft", "known_error": "In our tests on 74 crystals, none a known magnet or with a U, 83 quadrupole couplings lay typically 10% from the measured ones, but small ones can be far off, and in four salts with nearly degenerate d orbitals Fe's Mössbauer splittings were mostly 1.6 to 3 times too large."}, "notes": ["The gradients are for atoms at rest. Vzz is the tensor's principal value of largest size. A coupling is the size of eQVzz/h, for the isotope's tabulated quadrupole moment Q (Stone, IAEA, INDC(NDS)-0833, 2021).", "The gradients are those of the magnetic state, whose order, uneven filling of the orbitals or slight distortion can give a site a gradient or an asymmetry that the structure's symmetry forbids. Where it makes a site's atoms differ, the largest is given. An NQR line leaves out the hyperfine field of that order, which would split it.", "The remaining notes are on the crystal's structure and ground state.", "r²SCAN can give a metal moments that are too large, or that the real one lacks, and can choose the wrong order.", "r²SCAN's large moments on Mn made several metals' volumes over 5% too large in our tests."], "caution": "Some of these results are doubtful; see the notes after them.", "values": {"sites": {"Zr": {"Vzz_1e21_V_per_m2": -6.26, "asymmetry": 0.0, "isotope": "91Zr", "quadrupole_coupling_size_MHz": 26.6, "highest_NQR_line_MHz": 7.99}, "Nb": {"Vzz_1e21_V_per_m2": 5.93, "asymmetry": 0.0, "Vzz_axis": "along c", "isotope": "93Nb", "quadrupole_coupling_size_MHz": 45.9, "highest_NQR_line_MHz": 7.65}, "Mn": {"Vzz_1e21_V_per_m2": -0.36, "asymmetry": 0.0, "isotope": "55Mn", "quadrupole_coupling_size_MHz": 2.9, "highest_NQR_line_MHz": 0.87}}}, "structure": {"cell": {"a": 3.3, "c": 10.238}, "sites": [["Zr", "2a", 0, 0, 0], ["Nb", "2a", 0, 0, 0.3154], ["Mn", "2a", 0, 0, 0.6906]], "relaxed_in": "r²SCAN", "starting_structure": "a calculated one from the Alexandria database"}, "ground_state": {"method": "r²SCAN", "program": "dft", "energy_above_hull_meV_per_atom": 162, "magnetic_order": "ferrimagnetic", "kind_of_order_is_decided_in_this_method": false}, "notes_on_the_results": {"notes": ["By Löwdin's projections, Nb's d orbitals hold 4.51 electrons, and dxy + dx²−y² − (dxz + dyz)/2 − dz² is +0.01, with z along the axis of Vzz. These counts move charge from anions to cations, so they compare only between sites with like neighbours, and to about 0.03 electron. A positive imbalance makes Vzz more positive, but uneven p orbitals, which aren't counted, often outweigh it.", "At Zr and Mn, a coarser mesh of k-points may change the gradient by up to a quarter, or by 0.04 × 10²¹ V/m² where it is small.", "The remaining notes are on the crystal's structure and ground state.", "The magnetic order is undecided, since the lowest states are too close to rank with confidence."]}, "run_times": {"this_property": ["r²SCAN single point with electric field gradients, 2 runs (3 atoms, spin-polarised): 23 s (7,776 k-points) and 2.0 min (18,432 k-points) on 16 vCPUs.", "r²SCAN single point (3 atoms, 4,096 k-points, spin-polarised): 1.7 min on 4 vCPUs (Intel Xeon).", "Together these used 44 vCPU-minutes."]}}